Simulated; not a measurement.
{"formula": "Co3MnO8", "space_group": "P6_3mc", "property": "electric field gradients and quadrupole couplings", "method": {"name": "r²SCAN+U (U = 2.3 eV on Co and 1.7 eV on Mn)", "program": "dft", "known_error": "In our tests on 74 crystals, none a known magnet or with a U, 83 quadrupole couplings lay typically 10% from the measured ones, but small ones can be far off, and in four salts with nearly degenerate d orbitals Fe's Mössbauer splittings were mostly 1.6 to 3 times too large."}, "notes": ["The gradients are for atoms at rest. Vzz is the tensor's principal value of largest size. A coupling is the size of eQVzz/h, for the isotope's tabulated quadrupole moment Q (Stone, IAEA, INDC(NDS)-0833, 2021). A site's number counts its element's sites in the structure's order.", "The gradients are those of the magnetic state, whose order, uneven filling of the orbitals or slight distortion can give a site a gradient or an asymmetry that the structure's symmetry forbids. Where it makes a site's atoms differ, the largest is given. An NQR line leaves out the hyperfine field of that order, which would split it.", "The remaining notes are on the crystal's structure and ground state.", "In our tests on oxides, the gap in r²SCAN with a U missed measured ones by 0.5 eV on average, and was about as often too wide as too narrow.", "r²SCAN+U can choose the wrong magnetic order, or give one to a crystal that really has none."], "caution": "The crystal's structure or ground state is in some doubt; see the notes after the results.", "structure": {"cell": {"a": 5.559, "c": 8.557}, "sites": [["Co", "6c", 0.1673, 0.8327, 0], ["Mn", "2b", "1/3", "2/3", 0.2747], ["O", "2a", 0, 0, 0.1122], ["O", "2b", "1/3", "2/3", 0.8881], ["O", "6c", 0.1651, 0.8349, 0.3943], ["O", "6c", 0.4808, 0.5192, 0.1285]], "relaxed_in": "r²SCAN+U (U = 2.3 eV on Co and 1.7 eV on Mn)", "starting_structure": "a calculated one from the Materials Project"}, "values": {"sites": {"Co": {"Vzz_1e21_V_per_m2": -19.1, "asymmetry": 0.17, "Vzz_axis": "towards a neighbouring O", "isotope": "59Co", "quadrupole_coupling_size_MHz": 194, "highest_NQR_line_MHz": 41.5}, "Mn": {"Vzz_1e21_V_per_m2": -1.35, "asymmetry": 0.0, "isotope": "55Mn", "quadrupole_coupling_size_MHz": 10.8, "highest_NQR_line_MHz": 3.24}, "O1": {"Vzz_1e21_V_per_m2": -3.87, "asymmetry": 0.0, "isotope": "17O", "quadrupole_coupling_size_MHz": 2.39, "highest_NQR_line_MHz": 0.718}, "O2": {"Vzz_1e21_V_per_m2": -3.67, "asymmetry": 0.0, "isotope": "17O", "quadrupole_coupling_size_MHz": 2.27, "highest_NQR_line_MHz": 0.682}, "O3": {"Vzz_1e21_V_per_m2": -8.2, "asymmetry": 0.25, "isotope": "17O", "quadrupole_coupling_size_MHz": 5.08, "highest_NQR_line_MHz": 1.5}, "O4": {"Vzz_1e21_V_per_m2": -4.58, "asymmetry": 0.23, "isotope": "17O", "quadrupole_coupling_size_MHz": 2.83, "highest_NQR_line_MHz": 0.841}}}, "ground_state": {"method": "r²SCAN+U", "program": "dft", "energy_above_hull_meV_per_atom": 153, "magnetic_order": "antiferromagnetic"}, "notes_on_the_results": {"notes": ["By Löwdin's projections, Co's d orbitals hold 7.09 electrons, and dxy + dx²−y² − (dxz + dyz)/2 − dz² is −0.56, with z along the axis of Vzz. These counts move charge from anions to cations, so they compare only between sites with like neighbours, and to about 0.03 electron. A positive imbalance makes Vzz more positive, but uneven p orbitals, which aren't counted, often outweigh it.", "The remaining notes are on the crystal's structure and ground state.", "The electrons with a U may settle in several states, and this is the lowest that a search found in this cell."]}, "run_times": {"this_property": ["r²SCAN+U single point with electric field gradients (24 atoms, 245 k-points, spin-polarised): 59 s on 16 vCPUs (AMD EPYC).", "r²SCAN+U single point (24 atoms, 245 k-points, spin-polarised): 59 s on 16 vCPUs (AMD EPYC).", "Together these used 31 vCPU-minutes."]}}